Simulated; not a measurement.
{"formula": "CoAuAl2", "space_group": "P4/mmm", "property": "Mössbauer parameters", "of": {"nucleus": "197Au"}, "method": {"name": "r²SCAN", "program": "dft", "known_error": "Those of linear gold(I) were 11 to 38% too small, and those of square-planar gold(III) up to 1.9 mm/s off, most of all where the measured one is near zero. These runs use the DFT code's usual PAW data, as the ground state did."}, "notes": ["The hyperfine field rests on the calculated magnetic order, leaves out its orbital and dipolar parts, which can be as large, and isn't given as a value. It has hardly been tested at this nucleus, and may be several times off.", "Spin–orbit coupling is left out, which can move the gradients at and beside Au. In our tests it moved some heavy elements' by next to nothing, and Bi's in Bi₂Se₃ by over half.", "The gradients are those of the magnetic state, whose order, uneven filling of the orbitals or slight distortion can give a site a gradient or an asymmetry that the structure's symmetry forbids.", "The line was fitted to shifts from −1.47 to +2.45 mm/s, so one outside that range may be further off.", "The remaining notes are on the crystal's structure and ground state.", "r²SCAN puts the magnetic metals Cr, Fe and Co too low in energy beside many of their compounds, so one that has been made can seem unstable, most of all where that element is among its competing phases.", "r²SCAN can give a metal moments that are too large, or that the real one lacks, and can choose the wrong order."], "values": {"sites": {"Au": {"isomer_shift_mm_per_s": null, "quadrupole_splitting_mm_per_s": -1.28, "Vzz_1e21_V_per_m2": -12.1, "asymmetry": 0, "Vzz_axis": "along c (towards a neighbouring Co)", "contact_hyperfine_field_T": null}}}, "structure": {"cell": {"a": 3.023, "c": 6.006}, "sites": [["Co", "1a", 0, 0, 0], ["Au", "1b", 0, 0, 0.5], ["Al", "2h", 0.5, 0.5, 0.2192]], "relaxed_in": "r²SCAN", "starting_structure": "a calculated one from the Alexandria database"}, "ground_state": {"method": "r²SCAN", "program": "dft", "energy_above_hull_meV_per_atom": 60, "magnetic_order": "antiferromagnetic"}, "notes_on_the_results": {"notes": ["The parameters are for atoms at rest. Velocities are for the γ ray of 77.3 keV. The splitting has the sign of eQVzz, for the ground level's tabulated quadrupole moment Q of +547 mb (Stone, IAEA, INDC(NDS)-0833, 2021).", "At Au the isomer shift comes out as +3.06 mm/s.", "At Au the calculation gives a contact hyperfine field of zero.", "By Löwdin's projections in the DFT code, Au's d orbitals hold 9.58 electrons, and dxy + dx²−y² − (dxz + dyz)/2 − dz² is +0.03, with z along the axis of Vzz. These counts move charge from anions to cations, so they compare only between sites with like neighbours, and to about 0.03 electron. A positive imbalance makes Vzz more positive, but uneven p orbitals, which aren't counted, often outweigh it.", "The isomer shift is against a source in Pt, from the density at the nucleus by a straight line that is fitted to the measured shifts of 12 sites. It misses those by nearly a fifth of their range, so the shift isn't given as a value."]}, "run_times": {"this_property": ["r²SCAN single point with electric field gradients (8 atoms, 3,610 k-points, spin-polarised): 89 s on 4 vCPUs (Intel Xeon).", "r²SCAN single point with electric field gradients on a coarser k-mesh as a check (8 atoms, 1,734 k-points, spin-polarised): 2.9 min on 4 vCPUs (Intel Xeon).", "r²SCAN single point (8 atoms, 1,944 k-points, spin-polarised): 23 s on 16 vCPUs (AMD EPYC).", "Together these used 24 vCPU-minutes."]}}